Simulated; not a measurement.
{"formula": "Pd5Bi2Se2", "space_group": "C2/m", "property": "optical response and colour of a metal", "method": {"name": "r²SCAN", "program": "dft", "known_error": "In our tests on 21 metals, its reflectance near 633 nm missed the measured one by 4 percentage points in the median, but by 19 to 28 in copper, TiN and AuAl₂, and in an earlier test by 38 in VN."}, "notes": ["The spectrum is that of independent particles, without local fields or spin–orbit coupling. The free electrons' damping isn't calculated, but taken as 0.1 eV. The transitions between bands are smeared by 0.1 eV, and their lifetimes, which would smooth peaks and dips, are left out.", "A reflectance is a flat surface's at normal incidence, and the colour is that of its mirror reflection in daylight. They and ε are means over polarisations. The film is free-standing and has that mean ε, and the sunlight is AM1.5G. The sphere is far smaller than the wavelength, and a value for a range is a mean over photon energy.", "The lowest plasmon is taken as the first energy at which ε₁ rises through zero with an ε₂ under 2, or under 5 if that zero is sharp. The strongest peak of energy loss can lie far higher. Over 8 eV ε₁ often grazes zero, so the plasmon can be many eV wide, and another zero could have counted. Its energy hasn't been tested against measurement."], "values": {"unscreened_plasma_energy_of_free_electrons_eV": 3.44, "least_unscreened_plasma_energy_over_polarisations_eV": 2.22, "polarisation_of_plasmon_and_onset": "in the direction in which the crystal conducts best", "lowest_plasmon_eV": 10.85, "interband_onset_eV": null, "reflectance_percent": {"450 nm": 54, "550 nm": 57, "633 nm": 58, "650 nm": 58}, "permittivity_at_633_nm": {"ε1": -3.8, "ε2": 20}, "interband_ε2": {"0.5 eV": 48, "0.75 eV": 43, "1 eV": 33, "1.25 eV": 27, "1.5 eV": 25, "2 eV": 19, "3 eV": 8.7, "5 eV": 4.9}, "plasmonic_quality_−ε1/ε2_at_633_nm": 0.19, "colour_CIELAB": {"L*": 80, "a*": -1, "b*": 2, "C*": 2}, "sunlight_absorbed_by_an_opaque_piece_percent": 41, "daylight_through_a_10_nm_film_percent": 26, "width_of_hyperbolic_range_eV": 0.0, "absorption_of_a_small_sphere_in_water_um2_per_um3": {"400 to 700 nm": 20, "700 to 1350 nm": 5.3}, "mean_interband_ε2_from_800_to_2500_nm": 34}, "structure": {"cell": {"a": 14.827, "b": 3.898, "c": 7.449, "beta": 109.92}, "sites": [["Pd", "2a", 0, 0, 0], ["Pd", "4i", 0.0589, 0, 0.3925], ["Pd", "4i", 0.4231, 0, 0.1709], ["Bi", "4i", 0.3659, 0, 0.7747], ["Se", "4i", 0.1515, 0, 0.7327]], "relaxed_in": "r²SCAN", "starting_structure": "a calculated one from the Alexandria database"}, "ground_state": {"method": "r²SCAN", "program": "dft", "energy_above_hull_meV_per_atom": 82, "magnetic_order": "none"}, "notes_on_the_results": {"notes": ["The free electrons' plasma energy is 3.44 eV (4.1 at 8° from a, 3.8 along b and 2.2 nearly perpendicular to the ab plane). The plasmon is given for light polarised in the direction in which the crystal conducts best. That polarisation's ε₁ first rises through zero at 4.24 eV, but with an ε₂ of 4.8 that is too damped to count as a plasmon. With such a loss a zero counts only if its width is under a fifth of its energy, and this one's width is 2.20 eV. The lowest zero that is sharp, or has little loss, is the plasmon at 10.85 eV.", "For light polarised in the direction in which the crystal conducts best, the ε₂ of the transitions between bands is already over 1 at 0.3 eV, the lowest energy that is looked at, so no onset is given. A clear window, in which it stays under 1 just above the plasmon, is looked for only where the plasmon lies under 5 eV.", "At 633 nm, depending on the polarisation, the reflectance runs from 56 to 61%, a contrast of 5 points.", "Between 0.5 and 5 eV, a small sphere of it in water absorbs with its most prominent peak at 3.74 eV, where its cross-section for each volume is 68 μm² per μm³ and ε is −2.0 + 4.3i for the polarisation that absorbs most. The sphere's plasmon needs ε₁ near −3.5 and a small ε₂.", "From 0.32 eV to 1.87 eV, ε₁ is negative for one polarisation and positive for another, and that is the widest of several such stretches. But to count as hyperbolic it has to be larger in size than ε₂ in both, and no such range is 0.05 eV wide. Within that stretch it comes nearest at 0.90 eV, where ε is −15 + 36i along b and 12 + 28i nearly perpendicular to the ab plane."]}, "run_times": {"this_property": ["r²SCAN single point with independent-particle optics (9 atoms, 360 k-points, 180-point k-mesh for the optics, 161 bands, k·p interpolation between the k-points): 73 s on 16 vCPUs (Intel Xeon)."]}}